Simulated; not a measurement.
{"formula": "La2CuAu4Al3", "space_group": "P-4m2", "property": "plasma frequency and Fermi velocity", "method": {"name": "r²SCAN", "program": "The DFT code and BoltzTraP2 26.3.1", "known_error": "In our tests on 28 metals, its plasma frequencies missed the measured ones by 13% in the median and were mostly too high, most of all in the magnets Fe and FeSn, at 1.7 and 2.6 times the measured."}, "notes": ["BoltzTraP2 interpolated the bands from 1650 irreducible k-points. The sums over the Fermi surface are at 300 K, without spin–orbit coupling. The plasma frequency is Drude's, unscreened. All electrons are taken to have one mean free path λ, which isn't calculated. Correlations that make electrons heavier are left out."], "structure": {"cell": {"a": 4.482, "c": 10.245}, "sites": [["La", "2g", 0, 0.5, 0.2424], ["Cu", "1a", 0, 0, 0], ["Au", "1c", 0.5, 0.5, 0.5], ["Au", "1d", 0, 0, 0.5], ["Au", "2g", 0, 0.5, 0.8736], ["Al", "1b", 0.5, 0.5, 0], ["Al", "2g", 0, 0.5, 0.6279]], "relaxed_in": "r²SCAN", "starting_structure": "a calculated one from the Alexandria database"}, "values": {"plasma_frequency_eV": 4.19, "rms_fermi_velocity_1e5_m_per_s": 5.63, "resistivity_times_mean_free_path_1e-16_ohm_m2": 16.7, "lowest_plasma_frequency_eV": 2.92, "highest_plasma_frequency_eV": 4.7, "resistivity_times_mean_free_path_along_best_axis_1e-16_ohm_m2": 13.4, "resistivity_times_mean_free_path_along_worst_axis_1e-16_ohm_m2": 33.3}, "ground_state": {"method": "r²SCAN", "program": "dft", "energy_above_hull_meV_per_atom": 41, "magnetic_order": "none"}, "notes_on_the_results": {"notes": ["The plasma frequency is 4.70 eV in the ab plane and 2.92 along c, with a root mean square of 4.19. On their own k-mesh, these sums have 0.44 states per eV and atom at the Fermi level.", "The resistivity times λ is 13.4 × 10⁻¹⁶ Ω m² in the ab plane and 33.3 along c, with a harmonic mean of 16.7."]}, "run_times": {"this_property": ["r²SCAN single point with band energies (10 atoms, 216 k-points, bands at 50 k-points): 30 s on 4 vCPUs (AMD EPYC).", "r²SCAN single point with band energies, 9 runs (10 atoms, 216 k-points): from 13 s (bands at 105 k-points) to 41 s (bands at 654 k-points) on 16 vCPUs (AMD EPYC), summing to 4.4 min.", "BoltzTraP2, band interpolation and Boltzmann transport, 5 runs (10 atoms, 8 bands): from 5 s (50 irreducible k-points) to 24 s (1,650 irreducible k-points) on 4 vCPUs (AMD EPYC), summing to 48 s.", "Together these used 75 vCPU-minutes."]}}